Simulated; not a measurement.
{"formula": "K7Ta(SO4)6", "space_group": "R-3", "property": "lattice thermal conductivity", "of": {"temperature_K": 300}, "method": {"name": "the phonons' Boltzmann equation with three-phonon, four-phonon and isotope scattering, and wave-like tunnelling between branches, on forces from r²SCAN", "program": "The DFT code, phono3py 4.13 and FourPhonon 1.3, with our own scripts for the force constants", "known_error": "In our tests near 300 K, some in PBEsol, crystals that were too anharmonic for this method or had imaginary modes came out at 0.3 to 4 times the measured value."}, "notes": ["An element's sites are numbered in the order in which the structure lists them.", "Wavevectors q are in the reciprocal axes of the conventional cell. After ≡ comes the shortest equivalent one.", "The values leave out spin–orbit coupling.", "The remaining notes are on the crystal's structure and ground state.", "In a wide-gap oxide of Ti, V, Nb, Ta, Mo or W, the gap in r²SCAN is typically 0 to 15% below the measured edge of absorption, by our tests.", "With spin–orbit coupling a gap in r²SCAN is usually too narrow, so it needn't be nearer the real one than the gap without."], "caution": "Some of these results are doubtful; see the notes after them.", "structure": {"cell": {"a": 15.257, "c": 9.233}, "sites": [["K", "3a", 0, 0, 0], ["K", "18f", 0.0639, 0.2834, 0.1149], ["Ta", "3b", 0, 0, 0.5], ["S", "18f", 0.0335, 0.1914, 0.7243], ["O", "18f", -0.0109, 0.1528, 0.8671], ["O", "18f", -0.0044, 0.7385, 0.3352], ["O", "18f", 0.0153, 0.9028, 0.3779], ["O", "18f", 0.1028, 0.5784, 0.389]], "relaxed_in": "r²SCAN", "starting_structure": "a measured one from the Crystallography Open Database"}, "values": {"conductivity_W_per_m_K": null}, "ground_state": {"method": "r²SCAN", "program": "dft", "energy_above_hull_meV_per_atom": 0, "magnetic_order": "none"}, "notes_on_the_results": {"notes": ["The conductivity isn't settled, since at 300 K the calculated widths of its phonons are on average 56.4% of their frequencies, counting none as over 100%, and we trust this perturbation theory only up to 8%. Without four-phonon scattering, whose calculated rates are unsure once they are so high, the mean width would be 14.0%. The fitted force constants give no imaginary phonon.", "The solution itself came to 1.65 W/(m K), as a mean over directions. That and the figures below may be far off, and count as no values. In our tests, crystals that were too anharmonic mostly came out at 0.4 to 0.9 times their measured conductivities, but CuI at 4 times. The force constants were fitted to the forces in 48 randomly displaced supercells, with Born charges found by perturbation theory with r²SCAN.", "By direction, the solution came to 1.76 W/(m K) in the plane of a and b, and 1.42 along c.", "The heat capacity is 1.76 MJ/(m³ K). In displacements as large as classical thermal motion's, the cubic forces are 14% of the harmonic ones. The strongest bonds set that figure, which says little of a loosely held atom. Over all the modes, most of which carry little heat, the phonons' widths are on average 56.4% of their frequencies, and would be 14.0% without four-phonon scattering. Four-phonon collisions make 57% of the scattering of those that carry the heat.", "Half of the heat is carried by phonons below 256 cm⁻¹, and nine tenths below 839, in a spectrum that reaches 1265 and whose widest gap runs from 662 to 825. Half is carried by free paths of over 0.12 nm, in modes that hold 7.6% of the heat capacity. Half is carried by phonons that are faster than 0.85 km/s, and half by those that live longer than 0.15 ps. These medians follow whichever modes still carry the heat, so more scattering can raise them.", "By frequency, in steps of 100 cm⁻¹ from zero, the shares of the heat are 27, 21, 19, 1, 7, 3, 11, 0 and 11%, with 1% above 900. By branch, counted from the lowest at each wavevector, the first 6 carry 0, 1, 2, 6, 1 and 1%, and the other 108 together 89%.", "These are the 8 modes with the largest shares of the heat on this mesh of 135 wavevectors, each with its number of equivalent wavevectors, its frequency, speed and lifetime, and their joint share: branch 4 at q = (1/3, 0, 1/5), ×6, 27 cm⁻¹, 2.5 km/s, 0.16 ps, 3.0%; branch 60 at q = (0, 2/3, 1/5), ×6, 292 cm⁻¹, 1.4 km/s, 0.32 ps, 1.1%; branch 60 at q = (0, 1/3, 1/5), ×6, 300 cm⁻¹, 1.2 km/s, 0.40 ps, 1.0%; branch 60 at q = (0, 1/3, 2/5), ×6, 295 cm⁻¹, 1.3 km/s, 0.32 ps, 1.0%; branch 60 at q = (0, 2/3, 2/5), ×6, 285 cm⁻¹, 1.3 km/s, 0.30 ps, 0.9%; branch 60 at q = (1/3, 2/3, 1/5), ×6, 292 cm⁻¹, 1.2 km/s, 0.30 ps, 0.8%; branch 60 at q = (2/3, 0, 1/5), ×6, 294 cm⁻¹, 1.1 km/s, 0.33 ps, 0.8%; branch 4 at q = (0, 0, 1/5), ×2, 24 cm⁻¹, 2.5 km/s, 0.11 ps, 0.7%. The modes nearest Γ also stand for the longer waves that the mesh misses, so their shares, and those of the lowest frequencies, depend on the mesh. The four-phonon rates are sampled at random, so the lifetime and share of a mode that is scattered mostly that way can be far off.", "It would be 6% higher without four-phonon scattering, the same with one isotope of each element, and the same by relaxation times. Tunnelling between modes gives 99% of it, or 1.6 W/(m K), which is left out of the shares of the heat above. In grains of 100 nm, whose walls scatter every phonon, it is 1.65 W/(m K), or 100% as much. That includes 1.6 W/(m K) of tunnelling, which was calculated again with the walls' scattering added to the modes' widths. Of the heat in those grains, tunnelling aside, half is carried below 256 cm⁻¹ and nine tenths below 839, and the lowest three branches carry 3%. With tunnelling, the conductivity within such a grain is 1.76 W/(m K) along a, 1.76 along b and 1.42 along c. Tunnelling isn't calculated again for the mean values without four-phonon scattering and with one isotope of each element, but is held at 1.6 W/(m K).", "By the fitted force constants, the lowest optical mode at Γ is 24 cm⁻¹, with 64% of its kinetic energy on O (35% on O2 and 16% on O4) and 33% on K (16% on K2 and 16% on K1); and the lowest mode of the waves that double the cell, at q = (0, 1/2, 1) ≡ (1/2, 1/2, 0), is 2 cm⁻¹, with 57% of its kinetic energy on O (25% on O2 and 21% on O4) and 40% on K (35% on K2). Under 40 cm⁻¹ the fit can be off by tens of cm⁻¹, and can hide a weak instability. A mode can be low because its atoms are heavy, so these shares needn't show which atom is held most loosely.", "At 300 K its phonons are strongly damped. Heat then also shifts their frequencies, which is left out, and can change the value by a third or more. The widths and the four-phonon share may be too high, and the conductivity too low, since the crystal has stiff bonds, with phonons up to 1265 cm⁻¹, and where such bonds swing, as in a molecular ion, this method can overstate four-phonon scattering.", "Its harmonic spectrum, by frozen waves, leaves it unsettled whether any mode is imaginary. The lowest came out at 9i cm⁻¹ at q = (0, 1/2, 1) ≡ (1/2, 1/2, 0)."]}, "run_times": {"this_property": ["Drawing of randomly displaced supercells: 4 s on 4 vCPUs (AMD EPYC).", "r²SCAN single point, 52 runs: from 12 s (114 atoms, 2 k-points) to 77 s (190 atoms, 4 k-points) on 16 vCPUs, summing to 22 min.", "r²SCAN DFPT permittivity and Born charges with their ground state (38 atoms, 3×3×3 k-mesh, further k-points of its own for the field's response): 24 s on 16 vCPUs (Intel Xeon).", "phono3py and FourPhonon, phonon Boltzmann transport with three-phonon scattering and randomly sampled four-phonon processes, after a fit of force constants to given forces (38 atoms, 135 three-phonon q-points): 11 min on 16 vCPUs (AMD EPYC).", "Together these used 8.9 vCPU-hours."]}}